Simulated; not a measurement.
{"formula": "V3As2", "space_group": "P4/m", "property": "surface energy and work function", "of": {"face": "(1 1 0)", "terminations": ["2 As, with 2 V at 0.16 Å beneath it as cut", "2 V, with 2 As at 1.10 Å beneath it as cut"]}, "method": {"name": "r²SCAN on a slab", "program": "dft", "known_error": "In our r²SCAN tests on four faces of Fe and Ni, work functions were 0.25 to 1.0 eV too low, and Fe's mean surface energy matched measurement; other magnets' are untested."}, "notes": ["The slab was started in the crystal's magnetic order, and no other was tried at the face.", "The surface stress is rough: in our test on one face of a metal, it went from 0.8 to 1.9 N/m with the mesh and the thickness.", "The moments are sizes, for each element's outermost atoms, however deep those lie. Each is within a sphere whose radius is about 0.4 of its atom's shortest bond, so a change in that bond at the face changes the value by that alone.", "The cut breaks 22.4 V–As (2.44 to 2.69 Å) and 13.4 V–V (3.23 Å) bonds per nm², for the two new faces together.", "The slab's two sides differ, so its energy and stress are their means, and any pair of numbers is in the order of the terminations.", "The slab is bare and stoichiometric. A learned potential (PET-OMat) chose its cut and starting positions, from which r²SCAN relaxed it, with its middle held. A reconstruction may have been missed, and no other thickness was tried.", "The remaining notes are on the crystal's structure and ground state.", "r²SCAN can give a metal moments that are too large, or that the real one lacks, and can choose the wrong order.", "r²SCAN's large moments on V made several metals' volumes over 5% too large in our tests."], "structure": {"cell": {"a": 9.531, "c": 3.319}, "sites": [["V", "1a", 0, 0, 0], ["V", "1d", 0.5, 0.5, 0.5], ["V", "2e", 0, 0.5, 0], ["V", "4j", 0.3146, 0.3736, 0], ["V", "4k", 0.1022, 0.7893, 0.5], ["As", "4j", 0.0875, 0.2546, 0], ["As", "4k", 0.217, 0.548, 0.5]], "relaxed_in": "r²SCAN", "starting_structure": "a measured one from the Crystallography Open Database", "slab": {"atoms": 40, "thickness_A": 13.5, "surface_cell": {"a": 3.32, "b": 13.48, "gamma": 90.0}}}, "values": {"mean_surface_energy_J_per_m2": 1.41, "work_function_eV": [4.4, 3.47], "mean_tensile_surface_stress_averaged_over_directions_N_per_m": -0.6, "outer_atoms_move_out_from_slab_middle_A": [{"As": {"least": -0.09, "greatest": 0.09}}, {"V": {"least": -0.75, "greatest": -0.17}}], "moment_within_spheres_of_topmost_atoms_μB": [{"V": 1.4}, {"V": {"least": 1.98, "greatest": 2.3}}], "their_moment_within_spheres_in_the_crystal_μB": [{"V": 1.3}, {"V": 1.81}]}, "ground_state": {"method": "r²SCAN", "program": "dft", "energy_above_hull_meV_per_atom": 1, "magnetic_order": "ferrimagnetic"}, "notes_on_the_results": {"notes": ["Another cut of this face gives 1.4 J/m², as the mean of its two sides.", "Another cut of this face gives 1.43 J/m²."]}, "run_times": {"this_property": ["The learned potential PET-OMat, first guess at the structure, which DFT may not use (20 atoms): 10 s on 4 vCPUs (AMD EPYC).", "The learned potential PET-OMat, screening and relaxations of candidate slabs, 3 runs (at most 96 atoms): from 45 s (1 face) to 5.0 min (11 faces) on 16 vCPUs, summing to 8.1 min.", "r²SCAN relaxation in a fixed cell, 5 runs (spin-polarised, cell with vacuum, 6 steps): from 3.9 min (40 atoms, 33 k-points) to 13 min (80 atoms, 22 k-points) on 16 vCPUs (AMD EPYC), summing to 32 min.", "r²SCAN single point, 10 runs (spin-polarised): from 65 s (20 atoms, 850 k-points) to 9.8 min (80 atoms, 51 k-points, cell with vacuum) on 16 vCPUs (AMD EPYC), summing to 36 min.", "Together these used 20 vCPU-hours.", "These runs were for 5 cuts of its faces together."]}}